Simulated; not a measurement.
{"material": "amorphous SiO₂/largely crystalline HfO₂ with an oxide layer of 50% Rb and 50% Tb", "family": "dipole layers between amorphous silica and largely crystalline hafnia", "design": {"dopant": "Rb", "codopant": "Tb", "share": 50}, "added_cations_1e14_per_cm2": {"Rb": 3.63, "Tb": 3.63}, "method": "Learned potentials made this structure. NEP89 quenched the two films, and PET-MAD relaxed them, and then, with every mass set to 25 u, melted the middle of the stack at 5000 K, held it at 3200 K for 4.5 ps, cooled it to 1400 K in 9 ps and then to 100 K, and relaxed it. r²SCAN in our DFT code at 500 eV (PAW, Γ point, dipole correction) then relaxed it for up to 12 steps, towards 0.12 eV/Å. Atoms tagged 0 stayed where the potentials put them, and those tagged 2 moved as one body. The undoped stacks' and crystalline oxides' values were calculated beforehand in our DFT code, with the same PAW files. A threshold shift is the vacuum step of a blank, which is the same stack with a layer of HfO₂, less this stack's. The learned potential is poor for open 4f shells, so it melted Y in place of Tb, and only the DFT relaxation tells the two apart. There Tb is trivalent, with its 4f electrons held in the core, so their levels are left out of the gap.", "check_against_measurements": "This method missed its check: for six elements, differences between mean shifts were 0.32 V off, where 0.25 was allowed and predicting no change gives 0.44. That supports a large change's direction, and not its size. The other quantities are unchecked. No measured shift was compared for Rb. No measured shift was compared for Tb.", "limits": "There is no silicon channel, gate metal or fixed charge, and the layer was put at the interface by hand. The potentials have no explicit long-range electrostatics. PET-MAD's energies favour large dipoles more than r²SCAN's do, so it probably exaggerates differences between layers. The slab's free faces can set its gap. The melt's height is fixed by an assumed volume for each oxide, which the added thickness mostly repeats.", "note": "This is one small glass. Its step scatters from glass to glass by 0.6 to 1.2 V, depending on the layer, so only the mean of many is a prediction. A state's shares are as our DFT code divides it among the atoms, and another division would give other shares.", "caution": "Some of these results are doubtful; see the notes after them.", "zero_of_the_shifts": "The blank only adds HfO₂ to HfO₂, which should shift nothing, yet its vacuum step lies 0.26 ± 0.05 V from that of the stack with no layer, for an unknown cause. So the zero of these shifts is unsure by about that much, and those from the blank were mostly more negative than the measured ones.", "threshold_shift_of_all_cells_V": {"mean": -1.155, "standard_error": 0.095, "cells": 125, "mean_from_the_stack_with_no_layer": -0.887}, "r2SCAN": {"vacuum_step_hafnia_less_silica_eV": 1.996, "slab_gap_eV": 2.079, "highest_filled_state_shares": {"Si": 0.0, "O": 0.94, "Hf": 0.03, "Tb": 0.03, "Rb": 0.0}, "lowest_empty_state_shares": {"Si": 0.29, "O": 0.66, "Hf": 0.0, "Tb": 0.0, "Rb": 0.04}, "threshold_shift_V": -3.263, "largest_force_left_eV_per_angstrom": 0.115, "dopants": {"Rb": {"effective_coordination_number": 5.74, "oxygen_bond_angstrom": 2.938, "share_of_its_oxygens_on_Si": 0.67, "share_of_its_oxygens_on_Hf": 0.42}, "Tb": {"effective_coordination_number": 4.74, "oxygen_bond_angstrom": 2.237, "share_of_its_oxygens_on_Si": 0.2, "share_of_its_oxygens_on_Hf": 0.8}}, "Si_O_Si_bridges": 45, "oxygens_on_one_Si": 6, "O_O_bonds": 0}, "structure_from_the_learned_potentials": {"cell_angstrom": [10.5, 10.5, 29.0], "elements": "Si O Si O O O O O O Si O O Si O O O Si O O O Si O O O Si O O O O O Si O Si Si Si Si Si Si O O O O O Si Si O O O Si O O Si O Si Si O O Si O Si O O O O Si O O O O O Si O O O O Hf O O O O Hf O O Hf O Hf Hf O O O O O Hf O Hf O Hf O Hf Hf Hf O Hf O Hf O Hf O Hf O O Hf O O Hf O Hf O O O O O O Hf Hf Hf Hf O O O O Hf O O O O O O O O O Hf O O O O Tb O Rb O O Tb Rb Tb O O Tb Rb Rb O", "tags": "1101011001111011100000001111101011110001110010010010100110011011100100011222211212221212111121121112121222112221121122111211122112222222111122121111111111111111", "positions_angstrom": [[9.173, 1.801, 11.232], [4.13, 0.312, 14.406], [9.562, 9.841, 6.422], [9.055, 9.067, 9.75], [8.583, 8.67, 5.814], [10.182, 3.05, 11.501], [6.058, 4.738, 14.786], [3.155, 3.699, 7.977], [9.185, 4.072, 5.717], [3.203, 5.501, 11.47], [3.759, 0.648, 9.298], [0.555, 8.465, 11.422], [7.434, 8.691, 9.646], [2.905, 9.26, 7.71], [5.524, 8.885, 13.032], [6.235, 2.806, 10.319], [2.712, 9.877, 9.178], [1.441, 1.63, 7.412], [7.373, 2.01, 5.896], [2.531, 6.176, 7.427], [7.741, 3.559, 6.348], [5.068, 5.57, 7.706], [2.299, 7.861, 5.486], [6.284, 1.317, 8.168], [5.932, 5.195, 13.225], [1.482, 2.797, 9.744], [9.979, 0.419, 11.399], [6.984, 4.418, 12.22], [1.812, 1.96, 12.564], [8.574, 0.166, 7.439], [4.749, 10.215, 10.258], [7.752, 3.458, 8.004], [1.691, 8.058, 12.572], [7.17, 2.365, 9.087], [6.574, 2.858, 11.945], [4.272, 9.936, 13.074], [7.122, 0.737, 6.912], [2.515, 6.272, 5.809], [0.587, 4.054, 7.432], [6.602, 6.66, 13.3], [5.445, 2.533, 12.978], [3.537, 5.523, 9.855], [2.121, 0.061, 5.508], [1.067, 1.28, 5.844], [6.914, 8.105, 12.653], [4.037, 5.784, 5.332], [10.129, 0.573, 5.509], [1.138, 10.033, 9.527], [3.575, 5.255, 8.261], [0.416, 9.106, 6.934], [7.908, 1.936, 12.218], [7.108, 8.424, 6.513], [9.129, 6.141, 14.91], [5.492, 5.781, 6.146], [1.964, 9.177, 6.383], [6.27, 9.834, 9.772], [3.68, 8.934, 10.133], [1.657, 3.068, 8.149], [7.347, 8.009, 8.072], [1.349, 2.954, 11.408], [7.127, 7.798, 10.98], [6.373, 9.893, 6.353], [2.583, 6.921, 11.85], [1.985, 4.44, 11.691], [10.405, 9.638, 10.543], [0.985, 2.749, 5.134], [1.237, 5.369, 5.261], [8.557, 1.804, 9.723], [6.233, 7.219, 5.88], [6.572, 4.59, 5.82], [0.334, 4.105, 5.832], [4.478, 5.236, 12.441], [2.459, 3.767, 18.403], [2.303, 8.164, 22.045], [0.54, 3.23, 23.86], [4.052, 7.05, 22.332], [5.798, 5.644, 21.846], [0.576, 1.604, 20.162], [7.904, 8.01, 16.144], [7.556, 0.424, 23.797], [5.783, 0.025, 19.657], [4.048, 3.234, 23.858], [0.547, 0.421, 23.803], [4.046, 1.799, 22.334], [7.379, 1.886, 16.188], [0.552, 7.047, 22.338], [9.213, 5.547, 19.742], [7.544, 3.233, 23.856], [0.099, 4.316, 19.079], [4.006, 9.504, 19.764], [9.258, 1.844, 18.272], [0.381, 8.254, 16.365], [9.295, 4.383, 23.433], [7.526, 1.571, 20.126], [5.924, 5.62, 19.568], [2.291, 0.387, 21.848], [9.226, 0.301, 19.709], [0.566, 2.166, 16.262], [3.977, 2.481, 18.135], [2.294, 4.382, 23.433], [2.415, 0.088, 19.843], [5.796, 2.915, 22.038], [9.614, 8.164, 14.88], [4.045, 5.674, 23.8], [0.542, 1.797, 22.331], [4.059, 8.482, 23.86], [7.315, 2.834, 18.283], [9.246, 6.828, 18.188], [5.797, 4.384, 23.427], [7.552, 8.483, 23.858], [5.803, 8.167, 22.037], [7.567, 8.26, 18.258], [8.053, 4.349, 17.098], [9.295, 5.643, 21.852], [0.377, 8.026, 18.314], [5.991, 9.35, 18.033], [9.305, 9.635, 23.429], [9.306, 8.165, 22.045], [7.615, 4.294, 19.761], [0.644, 9.581, 19.603], [0.403, 6.812, 20.234], [0.557, 8.48, 23.866], [6.382, 6.53, 17.763], [0.768, 2.569, 18.313], [7.502, 5.857, 16.037], [7.548, 1.799, 22.327], [5.805, 9.632, 23.428], [7.493, 6.895, 20.148], [3.981, 1.61, 20.174], [5.8, 0.39, 21.846], [7.543, 5.676, 23.805], [7.552, 7.05, 22.332], [4.049, 0.424, 23.802], [2.293, 2.911, 22.048], [9.301, 0.39, 21.842], [2.288, 5.639, 21.85], [9.146, 9.697, 17.927], [0.807, 7.482, 13.753], [4.183, 6.426, 20.126], [3.751, 2.465, 16.148], [0.546, 5.672, 23.81], [2.304, 9.632, 23.434], [2.321, 1.106, 18.118], [9.294, 2.917, 22.04], [7.632, 9.534, 19.974], [2.747, 9.258, 12.964], [9.234, 0.813, 16.267], [2.01, 6.994, 18.051], [4.029, 8.248, 16.765], [4.642, 0.304, 11.735], [10.446, 10.338, 14.71], [1.763, 1.091, 14.656], [1.103, 5.299, 15.905], [2.202, 5.58, 19.603], [5.397, 3.957, 18.484], [5.752, 1.436, 18.172], [5.531, 2.134, 15.085], [10.23, 6.662, 8.452], [9.497, 5.709, 12.272], [8.279, 8.656, 13.24]]}, "structure_after_r2SCAN": {"cell_angstrom": [10.5, 10.5, 29.0], "elements": "Si O Si O O O O O O Si O O Si O O O Si O O O Si O O O Si O O O O O Si O Si Si Si Si Si Si O O O O O Si Si O O O Si O O Si O Si Si O O Si O Si O O O O Si O O O O O Si O O O O Hf O O O O Hf O O Hf O Hf Hf O O O O O Hf O Hf O Hf O Hf Hf Hf O Hf O Hf O Hf O Hf O O Hf O O Hf O Hf O O O O O O Hf Hf Hf Hf O O O O Hf O O O O O O O O O Hf O O O O Tb O Rb O O Tb Rb Tb O O Tb Rb Rb O", "tags": "1101011001111011100000001111101011110001110010010010100110011011100100011222211212221212111121121112121222112221121122111211122112222222111122121111111111111111", "positions_angstrom": [[9.114, 1.848, 11.24], [4.087, 0.218, 14.318], [9.562, 9.841, 6.422], [9.006, 9.119, 9.71], [8.583, 8.67, 5.814], [10.126, 3.108, 11.467], [5.972, 4.85, 14.711], [3.155, 3.699, 7.977], [9.185, 4.072, 5.717], [3.143, 5.527, 11.445], [3.745, 0.689, 9.242], [0.494, 8.491, 11.278], [7.404, 8.69, 9.604], [2.905, 9.26, 7.71], [5.393, 8.811, 12.799], [6.181, 2.845, 10.263], [2.684, 9.932, 9.156], [1.441, 1.63, 7.412], [7.373, 2.01, 5.896], [2.531, 6.176, 7.427], [7.741, 3.559, 6.348], [5.068, 5.57, 7.706], [2.299, 7.861, 5.486], [6.284, 1.317, 8.168], [5.884, 5.262, 13.168], [1.438, 2.824, 9.725], [9.949, 0.483, 11.349], [6.901, 4.473, 12.134], [1.746, 1.939, 12.492], [8.574, 0.166, 7.439], [4.736, 10.252, 10.21], [7.752, 3.458, 8.004], [1.616, 8.11, 12.446], [7.148, 2.381, 9.08], [6.485, 2.915, 11.894], [4.205, 9.925, 12.95], [7.122, 0.737, 6.912], [2.515, 6.272, 5.809], [0.587, 4.054, 7.432], [6.63, 6.697, 13.2], [5.287, 2.63, 12.847], [3.491, 5.532, 9.833], [2.121, 0.061, 5.508], [1.067, 1.28, 5.844], [6.829, 8.111, 12.468], [4.037, 5.784, 5.332], [10.129, 0.573, 5.509], [1.102, 10.102, 9.47], [3.575, 5.255, 8.261], [0.416, 9.106, 6.934], [7.821, 1.996, 12.189], [7.108, 8.424, 6.513], [9.098, 6.333, 14.75], [5.492, 5.781, 6.146], [1.964, 9.177, 6.383], [6.252, 9.853, 9.74], [3.65, 8.984, 10.101], [1.657, 3.068, 8.149], [7.347, 8.009, 8.072], [1.292, 2.968, 11.391], [7.02, 7.701, 10.819], [6.373, 9.893, 6.353], [2.427, 6.924, 11.703], [1.949, 4.445, 11.671], [10.342, 9.715, 10.48], [0.985, 2.749, 5.134], [1.237, 5.369, 5.261], [8.523, 1.822, 9.719], [6.233, 7.219, 5.88], [6.572, 4.59, 5.82], [0.334, 4.105, 5.832], [4.413, 5.364, 12.412], [1.953, 3.969, 17.818], [1.803, 8.342, 21.528], [0.04, 3.408, 23.343], [3.552, 7.228, 21.814], [5.298, 5.821, 21.329], [0.128, 1.731, 19.665], [7.664, 8.287, 15.673], [7.056, 0.601, 23.28], [5.289, 0.234, 19.118], [3.548, 3.412, 23.341], [0.046, 0.599, 23.286], [3.546, 1.977, 21.816], [7.094, 2.248, 15.852], [0.052, 7.225, 21.821], [8.681, 5.646, 19.172], [7.044, 3.411, 23.339], [-0.322, 4.419, 18.829], [3.524, 9.703, 19.188], [8.806, 1.995, 17.864], [0.183, 8.839, 16.058], [8.794, 4.561, 22.916], [6.985, 1.74, 19.587], [5.439, 5.817, 19.097], [1.79, 0.564, 21.331], [8.761, 0.457, 19.251], [0.076, 2.374, 15.833], [3.473, 2.691, 17.695], [1.794, 4.56, 22.916], [1.914, 0.259, 19.336], [5.296, 3.092, 21.521], [9.459, 8.419, 14.604], [3.544, 5.852, 23.282], [0.042, 1.974, 21.814], [3.558, 8.66, 23.343], [6.86, 3.03, 17.913], [8.769, 7.008, 17.607], [5.297, 4.562, 22.91], [7.052, 8.661, 23.341], [5.302, 8.344, 21.519], [7.104, 8.491, 17.835], [7.924, 4.627, 17.089], [8.795, 5.821, 21.335], [-0.075, 8.177, 17.893], [5.571, 9.597, 17.476], [8.805, 9.813, 22.912], [8.806, 8.342, 21.528], [7.043, 4.453, 19.455], [0.186, 9.714, 19.183], [-0.136, 6.967, 19.694], [0.057, 8.657, 23.348], [5.993, 6.745, 17.277], [0.26, 2.766, 17.887], [7.46, 6.097, 15.861], [7.047, 1.977, 21.81], [5.305, 9.81, 22.911], [7.033, 7.085, 19.619], [3.495, 1.806, 19.623], [5.299, 0.568, 21.329], [7.043, 5.853, 23.288], [7.052, 7.228, 21.815], [3.549, 0.601, 23.284], [1.793, 3.089, 21.531], [8.8, 0.567, 21.324], [1.788, 5.816, 21.333], [8.695, 9.859, 17.535], [0.735, 7.599, 13.64], [3.694, 6.622, 19.587], [3.198, 2.59, 15.671], [0.046, 5.85, 23.293], [1.803, 9.81, 22.916], [1.812, 1.279, 17.589], [8.794, 3.095, 21.523], [7.103, 9.729, 19.519], [2.688, 9.287, 12.76], [8.81, 0.966, 15.845], [1.482, 7.076, 17.515], [3.595, 8.295, 16.397], [4.63, 0.368, 11.672], [10.058, 10.536, 14.27], [1.491, 1.183, 14.639], [1.207, 5.274, 15.319], [1.696, 5.715, 19.124], [4.919, 4.157, 17.979], [5.245, 1.651, 17.547], [5.16, 2.121, 14.949], [10.726, 6.631, 9.055], [9.373, 5.751, 12.245], [8.203, 8.778, 12.868]]}, "notes_on_the_results": {"known_limit": "Where our DFT code holds a lanthanide's 4f shell in the core, it uses pslibrary's PAW files with an added f projector. That projector was set by agreement with VASP, so a repeat in VASP isn't wholly independent. "}, "run_times": ["melt and quench of 2 cells with the learned potential PET-MAD, 64 runs (160 atoms): 2,003 to 4,885 s each on 4 vCPUs (AMD EPYC, Intel Xeon).", "r²SCAN relaxation in our DFT code, 125 runs (160 atoms): 117 to 984 s each on 16 vCPUs (AMD EPYC, Intel Xeon).", "HSE06 single point in our DFT code, 4 runs (160 atoms): 508 to 634 s each on 16 vCPUs (AMD EPYC)."]}